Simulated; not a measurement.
{"formula": "FeSi2", "space_group": "Fm-3m", "property": "magnetic ground state among collinear orders", "method": {"name": "r²SCAN", "program": "dft", "known_error": "On metals of V to Ni other than oxides and halides in our tests, it told rightly whether a magnet has a net moment or is an antiferromagnet in 82 of 96, made strong magnets' net moments 14% too large on average, and gave moments to 13 of 22 that have no magnetic order. Its competing phases and elements may have used one too. Put on one zero, their energies agreed within 0.13 meV per atom in nine of ten, but about one magnetic run in fifty ended in another state."}, "notes": ["The moments are spins alone, and a site's is that within a sphere whose radius is about 0.4 of its atom's shortest bond.", "r²SCAN puts the magnetic metals Cr, Fe and Co too low in energy beside many of their compounds, so one that has been made can seem unstable, most of all where that element is among its competing phases.", "r²SCAN can give a metal moments that are too large, or that the real one lacks, and can choose the wrong order."], "caution": "Some of these results are doubtful; see the notes after them.", "values": {"magnetic_order": "antiferromagnetic", "kind_of_order_is_decided_in_this_method": true, "net_moment_μB_per_formula_unit": 0.0, "site_moments_μB": {"Fe": [0.93, -0.93]}, "list_of_orders": [{"order": "the ground state's order (spins opposed in half of the Fe–Fe pairs at 3.78 Å and all at 5.35 Å)", "energy_meV_per_magnetic_atom": -10.9}, {"order": "parallel spins (0.4 μB on Fe)", "energy_meV_per_magnetic_atom": 0}, {"order": "spins opposed in 2/3 of the Fe–Fe pairs at 3.78 Å and 1/3 at 5.35 Å", "energy_meV_per_magnetic_atom": 4.8}, {"order": "spins opposed in 2/3 of the Fe–Fe pairs at 3.78 Å and none at 5.35 Å (0.7 μB on Fe)", "energy_meV_per_magnetic_atom": 5.3}]}, "structure": {"cell": {"a": 5.37}, "sites": [["Fe", "4a", 0, 0, 0], ["Si", "8c", 0.25, 0.25, 0.25]], "relaxed_in": "r²SCAN", "starting_structure": "a calculated one from the Materials Cloud three-dimensional crystals database, as copied in the data set Massive Atomic Diversity"}, "ground_state": {"method": "r²SCAN", "program": "dft", "energy_above_hull_meV_per_atom": 205}, "notes_on_the_results": {"notes": ["By their coarse meshes of k-points, the list's energies can be several meV off.", "The crystal lies 205 meV per atom above another structure of this formula, a measured one (COD 2106045) in space group Cmce.", "Spins are opposed in half of the Fe–Fe pairs at 3.80 Å and in all at 5.37 Å. The spins form alternating (111) layers, 3.1 Å apart.", "This is the lowest state found from nine collinear starts. The list's distances and energies, per Fe, are from rougher runs with fewer k-points, on the structure relaxed from parallel spins. With the two compared states relaxed and with the full k-points, this state lies 14.4 meV per Fe below parallel spins. The list leaves out further states, from +15.9 up.", "In its magnetic order, a distortion strains the crystal by up to 0.3%, which is averaged out in the structure that is given."]}}